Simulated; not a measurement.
{"formula": "Rb3Co(NO3)Cl4", "space_group": "Pnma", "property": "electric field gradients and quadrupole couplings", "method": {"name": "r²SCAN+U (U = 2.3 eV on Co)", "program": "dft", "known_error": "In our tests on 74 crystals, none a known magnet or with a U, 83 quadrupole couplings lay typically 10% from the measured ones, but small ones can be far off, and in four salts with nearly degenerate d orbitals Fe's Mössbauer splittings were mostly 1.6 to 3 times too large."}, "notes": ["The gradients are for atoms at rest. Vzz is the tensor's principal value of largest size. A coupling is the size of eQVzz/h, for the isotope's tabulated quadrupole moment Q (Stone, IAEA, INDC(NDS)-0833, 2021). A site's number counts its element's sites in the structure's order.", "The gradients are those of the magnetic state, whose order, uneven filling of the orbitals or slight distortion can give a site a gradient or an asymmetry that the structure's symmetry forbids. Where it makes a site's atoms differ, the largest is given. An NQR line leaves out the hyperfine field of that order, which would split it.", "The remaining notes are on the crystal's structure and ground state.", "In our tests on five chlorides and bromides, the gap in r²SCAN with a U was up to 1.5 eV too narrow.", "r²SCAN+U can choose the wrong magnetic order, or give one to a crystal that really has none."], "caution": "Some of these results are doubtful; see the notes after them.", "structure": {"cell": {"a": 9.376, "b": 10.111, "c": 12.509}, "sites": [["Rb", "4c", 0.0842, 0.25, 0.0336], ["Rb", "8d", 0.1194, 0.5051, 0.3197], ["Co", "4c", 0.1787, 0.25, 0.5905], ["N", "4c", 0.3405, 0.25, 0.2732], ["Cl", "4c", 0.1232, 0.25, 0.7689], ["Cl", "4c", 0.4708, 0.25, 0.005], ["Cl", "8d", 0.197, 0.563, 0.0536], ["O", "4c", 0.2147, 0.25, 0.239], ["O", "8d", 0.0981, 0.6425, 0.7916]], "relaxed_in": "r²SCAN+U (U = 2.3 eV on Co)", "starting_structure": "a measured one from the Crystallography Open Database"}, "values": {"sites": {"Rb1": {"Vzz_1e21_V_per_m2": -2.14, "asymmetry": 0.14, "isotope": "87Rb", "quadrupole_coupling_size_MHz": 6.92, "highest_NQR_line_MHz": 3.47}, "Rb2": {"Vzz_1e21_V_per_m2": -2.1, "asymmetry": 0.98, "isotope": "87Rb", "quadrupole_coupling_size_MHz": 6.79, "highest_NQR_line_MHz": 3.9}, "Co": {"Vzz_1e21_V_per_m2": -0.54, "asymmetry": 0.98, "isotope": "59Co", "quadrupole_coupling_size_MHz": 5.44, "highest_NQR_line_MHz": 1.05}, "N": {"Vzz_1e21_V_per_m2": -0.101, "asymmetry": 0.3, "isotope": "14N", "quadrupole_coupling_size_MHz": 0.05, "highest_NQR_line_MHz": 0.041}, "Cl1": {"Vzz_1e21_V_per_m2": 8.09, "asymmetry": 0.08, "Vzz_axis": "towards a neighbouring Co", "isotope": "35Cl", "quadrupole_coupling_size_MHz": 16.0, "highest_NQR_line_MHz": 8.0}, "Cl2": {"Vzz_1e21_V_per_m2": 8.25, "asymmetry": 0.03, "Vzz_axis": "towards a neighbouring Co", "isotope": "35Cl", "quadrupole_coupling_size_MHz": 16.3, "highest_NQR_line_MHz": 8.15}, "Cl3": {"Vzz_1e21_V_per_m2": 8.89, "asymmetry": 0.07, "Vzz_axis": "towards a neighbouring Co", "isotope": "35Cl", "quadrupole_coupling_size_MHz": 17.6, "highest_NQR_line_MHz": 8.78}, "O1": {"Vzz_1e21_V_per_m2": 21.6, "asymmetry": 0.85, "isotope": "17O", "quadrupole_coupling_size_MHz": 13.4, "highest_NQR_line_MHz": 3.63}, "O2": {"Vzz_1e21_V_per_m2": 21.6, "asymmetry": 0.87, "isotope": "17O", "quadrupole_coupling_size_MHz": 13.3, "highest_NQR_line_MHz": 3.61}}}, "ground_state": {"method": "r²SCAN+U", "program": "dft", "energy_above_hull_meV_per_atom": 0, "magnetic_order": "antiferromagnetic", "kind_of_order_is_decided_in_this_method": false}, "notes_on_the_results": {"notes": ["By Löwdin's projections, Cl1's p orbital along the axis of Vzz holds 1.82 electrons, and the two across it 1.95 each on average; Cl2's p orbital along the axis of Vzz holds 1.81 electrons, and the two across it 1.95 each on average; Cl3's p orbital along the axis of Vzz holds 1.81 electrons, and the two across it 1.95 each on average. These counts move charge from anions to cations, so they compare only between sites with like neighbours, and to about 0.03 electron. In our tests an imbalance of under 0.2 electron followed the gradient poorly.", "Where the asymmetry is near 1, Vzz's sign and axis say little.", "The remaining notes are on the crystal's structure and ground state.", "The magnetic order is undecided, since the lowest states are too close to rank with confidence.", "The electrons with a U may settle in several states, and this is the lowest that a search found in this cell."]}, "run_times": {"this_property": ["r²SCAN+U single point with electric field gradients (48 atoms, 36 k-points, spin-polarised): 3.7 min on 16 vCPUs (AMD EPYC).", "r²SCAN+U single point (48 atoms, 36 k-points, spin-polarised): 4.4 min on 16 vCPUs (AMD EPYC).", "Together these used 2.2 vCPU-hours."]}}